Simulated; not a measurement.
{"formula": "SrCo(SeO4)2", "space_group": "R-3", "property": "electric field gradients and quadrupole couplings", "method": {"name": "r²SCAN+U (U = 2.3 eV on Co)", "program": "dft", "known_error": "In our tests on 74 crystals, none a known magnet or with a U, 83 quadrupole couplings lay typically 10% from the measured ones, but small ones can be far off, and in four salts with nearly degenerate d orbitals Fe's Mössbauer splittings were mostly 1.6 to 3 times too large."}, "notes": ["The gradients are for atoms at rest. Vzz is the tensor's principal value of largest size. A coupling is the size of eQVzz/h, for the isotope's tabulated quadrupole moment Q (Stone, IAEA, INDC(NDS)-0833, 2021). A site's number counts its element's sites in the structure's order.", "The gradients are those of the magnetic state, whose order, uneven filling of the orbitals or slight distortion can give a site a gradient or an asymmetry that the structure's symmetry forbids. Where it makes a site's atoms differ, the largest is given. An NQR line leaves out the hyperfine field of that order, which would split it.", "The remaining notes are on the crystal's structure and ground state.", "In our tests on oxides, the gap in r²SCAN with a U missed measured ones by 0.5 eV on average, and was about as often too wide as too narrow.", "r²SCAN+U can choose the wrong magnetic order, or give one to a crystal that really has none."], "caution": "The crystal's structure or ground state is in some doubt; see the notes after the results.", "values": {"sites": {"Sr": {"Vzz_1e21_V_per_m2": 1.1, "asymmetry": 0.0, "isotope": "87Sr", "quadrupole_coupling_size_MHz": 8.1, "highest_NQR_line_MHz": 1.35}, "Co": {"Vzz_1e21_V_per_m2": 9.37, "asymmetry": 0.0, "Vzz_axis": "along c", "isotope": "59Co", "quadrupole_coupling_size_MHz": 95.1, "highest_NQR_line_MHz": 20.4}, "Se": {"Vzz_1e21_V_per_m2": -1.08, "asymmetry": 0.0}, "O1": {"Vzz_1e21_V_per_m2": 16.2, "asymmetry": 0.0, "isotope": "17O", "quadrupole_coupling_size_MHz": 10.0, "highest_NQR_line_MHz": 3.01}, "O2": {"Vzz_1e21_V_per_m2": 17.3, "asymmetry": 0.28, "isotope": "17O", "quadrupole_coupling_size_MHz": 10.7, "highest_NQR_line_MHz": 3.17}}}, "structure": {"cell": {"a": 4.963, "c": 21.615}, "sites": [["Sr", "3a", 0, 0, 0], ["Co", "3b", 0, 0, 0.5], ["Se", "6c", 0, 0, 0.2451], ["O", "6c", 0, 0, 0.3214], ["O", "18f", -0.0013, 0.3191, 0.224]], "relaxed_in": "r²SCAN+U (U = 2.3 eV on Co)", "starting_structure": "a calculated one from the Alexandria database"}, "ground_state": {"method": "r²SCAN+U", "program": "dft", "energy_above_hull_meV_per_atom": 51, "magnetic_order": "ferromagnetic", "kind_of_order_is_decided_in_this_method": false}, "notes_on_the_results": {"notes": ["By Löwdin's projections, Co's d orbitals hold 7.19 electrons, and dxy + dx²−y² − (dxz + dyz)/2 − dz² is +0.38, with z along the axis of Vzz. These counts move charge from anions to cations, so they compare only between sites with like neighbours, and to about 0.03 electron. A positive imbalance makes Vzz more positive, but uneven p orbitals, which aren't counted, often outweigh it.", "The remaining notes are on the crystal's structure and ground state.", "The magnetic order is undecided, since the lowest states are too close to rank with confidence.", "The electrons with a U may settle in several states, and this is the lowest that a search found in this cell."]}, "run_times": {"this_property": ["r²SCAN+U single point with electric field gradients (12 atoms, 256 k-points, spin-polarised): 12 s on 16 vCPUs (AMD EPYC).", "r²SCAN+U single point (12 atoms, 256 k-points, spin-polarised): 15 s on 16 vCPUs (AMD EPYC).", "Together these used 7.2 vCPU-minutes."]}}